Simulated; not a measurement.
{"formula": "GaAlN2", "space_group": "I-42d", "property": "point defect", "of": {"defect": "Si on Al's site"}, "method": {"name": "HSE06 supercell at one k-point, with the atoms held where r²SCAN left them after a search in PBEsol, and corrected for its size", "program": "VASP 6.6.1, with our DFT code for the band gap and the permittivities, and pydefect 0.10.1 for the correction", "known_error": "Twenty donors' levels were 0.13 eV from measured ones on average, but the eight deeper than 0.1 eV were 0.3 off and the worst 1.2."}, "notes": ["Charges from +1 to −1 were calculated, in a supercell of 80 atoms whose images lie 9.9 Å apart. There, at one mean-value k-point, away from Γ, VASP relaxed seven defect structures with PBEsol, and then, with r²SCAN, the best at each charge that the defect held. A relaxation stops, often at its first step in the second functional, once it is predicted to gain under 4 meV more in the first or 8 meV in the second, and that gain is counted. One that runs out of steps may have up to 50 meV left. The size correction (after Kumagai and Oba) uses a static permittivity of 8.9.", "Only the nearest neighbours are listed, so longer bonds may be left out.", "The remaining notes are on the crystal's structure and ground state.", "The gap in r²SCAN is typically 20 to 30% too narrow, by our tests."], "caution": "Some of these results are doubtful; see the notes after them.", "values": {"host_band_gap_eV": 4.23, "stable_charges": [1, 0], "transition_levels": [{"charges": "+1/0", "above_valence_band_eV": 4.18, "below_conduction_band_eV": 0.05, "kind": "shallow donor"}]}, "structure": {"cell": {"a": 4.432, "c": 8.871}, "sites": [["Ga", "4a", 0, 0, 0], ["Al", "4b", 0, 0, 0.5], ["N", "8d", 0.2626, 0.25, 0.125]], "relaxed_in": "r²SCAN", "starting_structure": "a calculated one from the Alexandria database"}, "ground_state": {"method": "r²SCAN", "program": "our DFT code", "energy_above_hull_meV_per_atom": 14, "magnetic_order": "none"}, "notes_on_the_results": {"notes": ["VASP then ran HSE06 on two of the defect's structures and on the perfect cell, with the atoms held. Those are the states that were stable in r²SCAN or might become so, and the hybrid hasn't tested any other charge. The valence-band top is the perfect cell's highest level, moved by r²SCAN's step from its k-point to the true top, and the gap of 4.2 eV is HSE06's by our DFT code.", "As the Fermi level rises through the gap, the defect's charge goes from +1 to 0. (+1/0) is shallow: no deeper state of its electron was found, and a hydrogen-like model with a calculated band mass of 0.26 free-electron masses binds it by roughly 0.046 eV. No negative state was found to be stable in the gap.", "Counting from the valence-band top, the study from r²SCAN's energies, in the same gap, has (+1/0) shallow, about 0.046 eV from the conduction-band bottom by a hydrogen-like model.", "At a charge of +1, it has 4 N at 1.78 Å, where Al had 4 N at 1.89 Å.", "In HSE06 some of the charge is in a band at a charge of 0, so that state is left out.", "At a charge of −1 the extra electrons spread widely from each of the search's usual starting structures that settled in PBEsol, whose conduction band lies too low. So two distorted starting structures were relaxed again at a k-point where that band lies 1.01 eV higher. The lowest structure that kept those electrons localised was relaxed in r²SCAN at the usual k-point, and kept them there too.", "These further numbers aren't settled. A state at a charge of 0 isn't counted, since some of the charge is in a band. If it is counted, then by HSE06's own states, at +1 and 0, (+1/0) lies 0.41 eV inside the conduction band. The energy of so spread an electron depends on the cell. At its one k-point, the perfect crystal's lowest empty level lies 0.85 eV above the conduction-band bottom, and the electron gains up to 0.15 eV by exchange with itself.", "A shallow level's depth isn't the hybrid's own, since the model takes its mass and permittivity from the study in r²SCAN. HSE06 often makes so wide a gap too narrow, by a few tenths of an eV or, in the widest, by over 2 eV, so levels may lie further from one edge or both than is given, and one just inside the true gap may be missed.", "The remaining notes are on the crystal's structure and ground state.", "Another structure of this formula, one from the Materials Project in space group P3m1, lies 6 meV per atom below the crystal."]}, "run_times": {"this_property": ["Our DFT code, r²SCAN single point (8 atoms, 5×5×5 k-mesh): 5 s on 4 vCPUs (AMD EPYC).", "Our DFT code, HSE06 single point with band energies (8 atoms, 75 k-points, bands at 1 k-point): 14 s on 16 vCPUs (AMD EPYC).", "Our DFT code, r²SCAN single point with band energies (8 atoms, 245 k-points, bands at 4 k-points): 5 s on 4 vCPUs (AMD EPYC).", "Our DFT code, r²SCAN DFPT Γ-point phonons, permittivity and Born charges with their ground state (8 atoms, 5×5×5 k-mesh, further k-points of its own for the field's response): 22 s on 4 vCPUs (AMD EPYC).", "pydefect, finite-size charge corrections, 8 runs: 2 to 3 s each on 4 vCPUs, summing to 19 s.", "Its runs, timed or not, include those on the perfect crystal, and the semilocal search for the defect's structures."]}}